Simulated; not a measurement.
{"formula": "La8Ir3", "space_group": "R-3", "property": "plasma frequency and Fermi velocity", "method": {"name": "r²SCAN", "program": "The DFT code and BoltzTraP2 26.3.1", "known_error": "In our tests on 28 metals, its plasma frequencies missed the measured ones by 13% in the median and were mostly too high, most of all in the magnets Fe and FeSn, at 1.7 and 2.6 times the measured."}, "notes": ["BoltzTraP2 interpolated the bands from 1958 irreducible k-points. The sums over the Fermi surface are at 300 K, without spin–orbit coupling. The plasma frequency is Drude's, unscreened. All electrons are taken to have one mean free path λ, which isn't calculated. Correlations that make electrons heavier are left out."], "values": {"plasma_frequency_eV": 1.81, "rms_fermi_velocity_1e5_m_per_s": 1.91, "resistivity_times_mean_free_path_1e-16_ohm_m2": 31.7, "lowest_plasma_frequency_eV": 1.75, "highest_plasma_frequency_eV": 1.84, "resistivity_times_mean_free_path_along_best_axis_1e-16_ohm_m2": 31.2, "resistivity_times_mean_free_path_along_worst_axis_1e-16_ohm_m2": 32.8}, "structure": {"cell": {"a": 10.136, "c": 12.306}, "sites": [["La", "6c", 0, 0, 0.1633], ["La", "18f", 0.0587, 0.2829, 0.612], ["Ir", "9d", 0.5, 0, 0.5]], "relaxed_in": "r²SCAN", "starting_structure": "a calculated one from the Alexandria database"}, "ground_state": {"method": "r²SCAN", "program": "dft", "energy_above_hull_meV_per_atom": 65, "magnetic_order": "none"}, "notes_on_the_results": {"notes": ["The plasma frequency is 1.84 eV in the ab plane and 1.75 along c, with a root mean square of 1.81. On their own k-mesh, these sums have 1.13 states per eV and atom at the Fermi level.", "The resistivity times λ is 31.2 × 10⁻¹⁶ Ω m² in the ab plane and 32.8 along c, with a harmonic mean of 31.7."]}, "run_times": {"this_property": ["r²SCAN single point with band energies, 10 runs (11 atoms, 128 k-points): from 13 s (bands at 46 k-points) to 1.7 min (bands at 979 k-points) on 16 vCPUs, summing to 6.8 min.", "BoltzTraP2, band interpolation and Boltzmann transport, 5 runs (11 atoms, 8 bands): from 2 s (46 irreducible k-points) to 17 s (1,958 irreducible k-points) on 4 vCPUs (Intel Xeon), summing to 27 s.", "Together these used 1.8 vCPU-hours."]}}